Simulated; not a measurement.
{"material": "amorphous Hf₇₀Si₃₀ oxynitride with 50% N", "nominal_atomic_percent": {"Hf": 26.92, "N": 30.77, "O": 30.77, "Si": 11.54}, "how_its_cells_were_made": "The learned potential PET-MAD-S 1.6 cooled 6 melts of about 104 atoms (starting temperature 4300 to 4500 K) at 94 to 99 K/ps, with its pressure corrected to DFT's, to 45% of their starting temperature, and then to 300 K in a few ps. VASP, in r²SCAN+rVV10 without spin, then relaxed each glass's atoms and volume at 0 K. Springs kept the hot anions from pairing. So fast a quench leaves more disorder than a real glass has, and the composition may really crystallise or unmix.", "cell": "Number 2 of 6. One cell's values scatter about the glass's.", "atoms_in_the_cell": {"Hf": 28, "N": 32, "O": 32, "Si": 12}, "structure": {"method": "A learned potential's quench, last relaxed in r²SCAN+rVV10 by our DFT code.", "cubic_cell_side_angstrom": 10.803, "positions_angstrom": {"Hf": [[5.63, 10.54, 3.49], [3.69, 4.99, 9.2], [0.53, 1.27, 5.94], [4.47, 7.81, 7.71], [9.57, 5.85, 5.58], [4.11, 7.61, 0.98], [6.45, 2.19, 1.37], [0.32, 10.43, 0.95], [1.67, 8.13, 9.65], [1.07, 4.18, 7.2], [8.88, 1.72, 3.26], [3.92, 4.57, 1.79], [10.2, 2.87, 0.67], [3.13, 5.29, 5.28], [0.81, 4.08, 3.3], [9.62, 7.59, 0.73], [9.87, 9.51, 7.84], [4.86, 2.49, 6.75], [9.75, 9.52, 4.5], [7.38, 7.8, 3.06], [5.26, 10.2, 10.49], [8.14, 1.93, 6.31], [8.04, 4.8, 2.78], [3.05, 1.51, 0.82], [3.0, 10.76, 8.23], [6.84, 6.53, 10.48], [1.35, 7.86, 6.35], [2.07, 9.74, 3.5]], "N": [[10.14, 2.91, 6.81], [9.86, 5.28, 7.73], [1.89, 3.21, 5.15], [0.68, 4.41, 1.24], [7.48, 2.85, 4.56], [8.62, 7.13, 9.67], [9.47, 0.84, 5.05], [0.15, 7.76, 8.14], [6.36, 1.16, 7.08], [9.2, 7.85, 5.83], [8.35, 3.09, 1.7], [5.75, 3.78, 2.59], [7.1, 10.62, 9.71], [9.84, 4.89, 3.78], [2.81, 6.01, 0.28], [4.95, 0.62, 1.5], [5.53, 8.62, 2.59], [7.83, 9.59, 7.3], [0.96, 5.78, 5.86], [4.68, 2.0, 4.56], [0.3, 10.03, 6.34], [1.11, 10.12, 9.39], [3.95, 9.62, 4.48], [7.37, 9.35, 4.53], [6.18, 7.36, 6.43], [8.02, 6.43, 1.51], [7.7, 3.36, 7.85], [0.94, 1.52, 0.01], [9.62, 0.61, 8.88], [5.29, 4.48, 5.44], [5.03, 9.77, 8.27], [7.46, 6.1, 4.37]], "O": [[3.44, 1.24, 6.84], [0.87, 8.41, 4.43], [1.29, 1.57, 7.98], [0.17, 6.33, 10.22], [9.39, 9.44, 10.72], [9.26, 0.85, 0.76], [5.89, 8.32, 0.1], [1.61, 4.4, 9.32], [9.2, 8.52, 2.6], [3.47, 8.86, 10.36], [3.74, 0.77, 9.89], [10.77, 2.33, 2.74], [0.77, 8.39, 0.77], [2.05, 0.77, 4.45], [0.03, 10.41, 2.96], [3.14, 4.36, 7.21], [4.79, 6.62, 4.19], [6.96, 4.64, 10.12], [2.63, 8.91, 7.61], [2.86, 2.62, 2.65], [3.28, 7.14, 6.01], [9.77, 3.44, 9.65], [3.78, 3.4, 0.2], [2.67, 5.15, 3.32], [7.27, 0.71, 2.64], [5.24, 5.98, 1.18], [6.52, 2.21, 10.23], [5.12, 3.57, 8.53], [2.26, 10.58, 1.66], [3.03, 7.92, 2.72], [2.77, 6.7, 8.51], [5.18, 6.43, 9.07]], "Si": [[4.34, 8.15, 3.74], [6.63, 3.41, 9.16], [9.29, 3.71, 8.13], [6.58, 10.52, 8.02], [8.67, 0.07, 10.2], [0.49, 0.91, 9.26], [5.82, 3.29, 4.23], [2.96, 2.14, 4.26], [7.52, 8.47, 6.05], [1.32, 5.22, 10.75], [9.94, 6.58, 8.81], [6.03, 6.09, 5.27]]}}, "density": {"method": "The volume that VASP's r²SCAN+rVV10 gave after the learned potential's quench.", "known_error": "It was 4% from the measured density (root mean square) in 45 oxide glasses and dense films.", "g_per_cm3": 8.29}, "thermal_conductivity": {"method": "Calculated by the harmonic theory of Allen and Feldman, in r²SCAN+rVV10 without spin, by our plane-wave PAW DFT code. That relaxed the cell's atoms again at its volume, to 0.003 eV/Å, and found its force constants by perturbation theory, at 500 eV and Γ. They were interpolated to 4×4×4 wavevectors, with the long-ranged forces of the Born charges. A mode's diffusivity sums its couplings to the others by the heat flux, and we gave that sum's delta function a Gaussian's standard deviation of 1.3 meV, which is four spacings of the lower half of the modes. The modes have Bose–Einstein statistics, and the structure is frozen at every temperature. Anharmonicity, the long free paths of sound waves, any electrons' heat and a film's interfaces are left out.", "known_error": "It usually reads low, and it failed its check on films. For about 55 bulk oxide glasses at room temperature, it gave a median 0.8 of the measured value, and 0.65 to 1.1 for eight in ten. About a quarter of those were measured as diffusivities, which we multiplied by our own heat capacities. For 19 oxide and nitride films the median was 0.8 too, but that range was 0.5 to 1.6, and it predicted the changes between one laboratory's films no better than assuming none. In–Zn and In–Ga–Zn oxides read 0.45 to 0.75, and no oxide of Hf or Zr could be checked. Other temperatures are nearly unchecked, and the cold values can be much lower still, as Si₃N₄'s was at 100 K.", "at_300_k_w_per_m_k": 0.717, "along_x_y_and_z_at_300_k_w_per_m_k": [0.735, 0.738, 0.678], "by_temperature_w_per_m_k": {"100 K": 0.333, "150 K": 0.463, "200 K": 0.571, "250 K": 0.654, "300 K": 0.717, "400 K": 0.8, "500 K": 0.848, "600 K": 0.878}}, "dielectric_response": {"method": "Perturbation theory in r²SCAN+rVV10 by our DFT code, on a shifted 2×2×2 mesh, with the ions' part from the harmonic modes at Γ. One soft mode can dominate that part in a cell.", "known_error": "These weren't themselves checked against measurements. In 356 oxide cells both constants were a median 2% above those of a method in VASP, whose static constant erred by about 25% against measured oxides. That one was 1.6 to 1.8 times too high for five of nine films with much La or Zr, and only 0.4 to 0.6 of the four highest measured constants, those of Nb₂O₅, SrTa₂O₆, LaLuO₃ and a bismuth borate.", "electronic_dielectric_constant": 5.26, "static_dielectric_constant": 20.4, "mean_born_charges_e": {"Hf": 4.84, "N": -2.99, "O": -2.52, "Si": 3.42}}, "run_times": ["r²SCAN+rVV10 relaxation, perturbation theory with a field and Allen–Feldman sums in our DFT code (104 atoms): 806 s on 16 vCPUs (AMD EPYC)."]}